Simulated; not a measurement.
{"formula": "TbRu2Si2", "space_group": "I4/mmm", "property": "plasma frequency and Fermi velocity", "method": {"name": "r²SCAN", "program": "Our DFT code and BoltzTraP2 26.3.1", "known_error": "In our tests on 28 metals, its plasma frequencies missed the measured ones by 13% in the median and were mostly too high, most of all in the magnets Fe and FeSn, at 1.7 and 2.6 times the measured."}, "notes": ["BoltzTraP2 interpolated the bands from 264 irreducible k-points. The sums over the Fermi surface are at 300 K, without spin–orbit coupling. The plasma frequency is Drude's, unscreened. All electrons are taken to have one mean free path λ, which isn't calculated. Correlations that make electrons heavier are left out.", "The remaining notes are on the crystal's structure and ground state.", "Tb is calculated as trivalent, with its 4f electrons held in the core, so their moment and levels are left out. Its PAW file is pslibrary's, regenerated with an added f projector that was set by agreement with VASP."], "values": {"plasma_frequency_eV": 4.81, "rms_fermi_velocity_1e5_m_per_s": 5.99, "resistivity_times_mean_free_path_1e-16_ohm_m2": 13.3, "lowest_plasma_frequency_eV": 4.25, "highest_plasma_frequency_eV": 5.75, "resistivity_times_mean_free_path_along_best_axis_1e-16_ohm_m2": 9.66, "resistivity_times_mean_free_path_along_worst_axis_1e-16_ohm_m2": 16.4}, "structure": {"cell": {"a": 4.167, "c": 9.544}, "sites": [["Tb", "2a", 0, 0, 0], ["Ru", "4d", 0, 0.5, 0.25], ["Si", "4e", 0, 0, 0.367]], "relaxed_in": "r²SCAN", "starting_structure": "a measured one from the Crystallography Open Database"}, "ground_state": {"method": "r²SCAN", "program": "our DFT code", "energy_above_hull_meV_per_atom": 0, "magnetic_order_without_4f_moments": "none"}, "notes_on_the_results": {"notes": ["The plasma frequency is 4.25 eV in the ab plane and 5.75 along c, with a root mean square of 4.81.", "The resistivity times λ is 16.4 × 10⁻¹⁶ Ω m² in the ab plane and 9.66 along c, with a harmonic mean of 13.3."]}, "run_times": {"this_property": ["Our DFT code, r²SCAN single point with band energies, 3 runs (5 atoms, 512 k-points): from 9 s (bands at 89 k-points) to 13 s (bands at 320 k-points) on 4 vCPUs (AMD EPYC), summing to 35 s.", "BoltzTraP2, band interpolation and Boltzmann transport, 2 runs (5 atoms, 5 bands): 7 s (264 irreducible k-points) and 8 s (89 irreducible k-points) on 4 vCPUs (Intel Xeon).", "Together these used 3.3 vCPU-minutes."]}}